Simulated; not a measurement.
{"formula": "ZrTa(PO4)3", "space_group": "R3c", "property": "refractive index and optical absorption", "method": {"name": "r²SCAN by independent particles, moved to HSE06's gap, without excitons, local fields, phonons or spin–orbit coupling", "program": "dft", "known_error": "In our tests on 54 crystals with direct gaps over 1.2 eV, it missed the refractive index measured below the gap by 3% on average, while Abbe numbers were about a quarter too high, and absorption near the edge was often only half the measured."}, "notes": ["The onsets share the error of HSE06's gap. In our tests on 35 oxides of early transition metals to which it gave over 4 eV, HSE06's gap was always wider than the measured one, mostly an edge of absorption, by 1.0 eV on average.", "Coordinates of k are in the reciprocal axes of the conventional cell.", "The remaining notes are on the crystal's structure and ground state.", "In a wide-gap oxide of Ti, V, Nb, Ta, Mo or W, the gap in r²SCAN is typically 0 to 15% below the measured edge of absorption, by our tests.", "With spin–orbit coupling a gap in r²SCAN is usually too narrow, so it needn't be nearer the real one than the gap without."], "caution": "Some of these results are doubtful; see the notes after them.", "values": {"refractive_index_at_long_wavelengths": 1.69, "electronic_permittivity": 2.84, "refractive_index_at_589_nm": 1.71, "refractive_index_at_589_nm_by_polarisation": {"across c": 1.72, "along c": 1.71}, "birefringence_at_long_wavelengths": 0.009, "birefringence_at_589_nm": 0.01, "abbe_number": 38, "onset_of_direct_absorption_at_1_per_μm_eV": 5.54, "onset_above_band_gap_eV": 0.04, "onset_of_direct_absorption_at_10_per_μm_eV": 5.82, "direct_absorption_at_589_nm_per_μm": 0, "efficiency_of_an_ideal_solar_cell_0.5_μm_thick_by_direct_absorption_percent": 0.0}, "structure": {"cell": {"a": 8.803, "c": 22.515}, "sites": [["Zr", "6a", 0, 0, -0.0003], ["Ta", "6a", 0, 0, 0.2171], ["P", "18b", 0.0585, 0.3797, 0.2767], ["O", "18b", 0.0198, 0.1953, 0.5556], ["O", "18b", 0.047, 0.1998, 0.2671], ["O", "18b", 0.1411, 0.458, 0.6201], ["O", "18b", 0.1759, 0.466, 0.3317]], "relaxed_in": "r²SCAN", "starting_structure": "a guess, made by putting other elements into another crystal's structure, and relaxing or resizing it with learned potentials"}, "ground_state": {"method": "r²SCAN", "program": "dft", "energy_above_hull_meV_per_atom": 0, "magnetic_order": "none"}, "notes_on_the_results": {"notes": ["Every transition is moved up by 1.16 eV, which makes the least direct gap 5.51 eV, as in HSE06. That is also its band gap.", "The transition across r²SCAN's least direct gap, at the zone-boundary point k = (0, 0.5, 1), is weak: its Kane energy 2|p|²/m is 0.05 eV, as a mean over polarisations (0.02 across c and 0.11 along c). The first transition at that point whose mean Kane energy is 1 eV or more lies 0.93 eV higher.", "The polarisations' onsets lie close together: their spread, from where one reaches 1 per μm to where all do, is 0.06 eV.", "Up to 13 eV, the mean ε₂, smoothed, has peaks of 3.2 at 6.3 eV, 3.4 at 7.7 eV, 1.1 at 9.0 eV and 3.0 at 12.6 eV.", "Spin–orbit coupling, which is left out, narrows the least direct gap by 0.09 eV, and may move the onsets by as much."]}, "run_times": {"this_property": ["HSE06 single point with band energies (34 atoms, 16 k-points, bands at 2 k-points): 2.6 min on 16 vCPUs (Intel Xeon).", "r²SCAN single point with independent-particle optics, 2 runs (34 atoms, 50 k-points): 66 s (1 k-point for the optics, 80 empty bands) and 17 min (126 empty bands) on 4 vCPUs (AMD EPYC).", "Together these used 1.9 vCPU-hours."]}}